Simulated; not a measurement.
{"material": "I4/mmm MoSi₂(001) on Pm-3m Pd₃Sn(100)", "family": "joints between two conductors", "design": {"substrate": "Pd3Sn", "film": "MoSi2", "fit": 1}, "method": "One abrupt interface between two stoichiometric slabs in vacuum, at 0 K, with the film strained to the substrate. Indices are on the axes of each space group's standard setting. Each crystal was relaxed beforehand in r²SCAN+rVV10 in VASP. The learned potential PET-MAD ranked its faces and endings, and with D3 chose the arrangement, and but for magnetic metals and some other magnets set the film's thinning and inner displacements and each slab's far face, which DFT holds as they are. r²SCAN+rVV10 in our DFT code (PAW, 480 eV, dipole correction) relaxed up to 6 Å on each side of the interface, and the same atoms of each slab alone, for up to three pairs of endings. The values are those of the pair with the highest work of separation less the cost of its two cuts, which is the potential's less what the bare slabs gain in DFT.", "check_against_measurements": {"summary": "The works were compared with published values for 30 pairs. The 6 pairs of solid elements, whose values rest on estimated surface energies, were 0.27 J/m² off (root mean square), but the 24 of a metal on a carbide, nitride or boride, mostly measured as liquid drops and then raised by 28% (the median by which the solid metals' calculated surface energies exceed their liquids' measured surface tensions), were 1.3 J/m² too high on average, and their differences hardly beat predicting none (1.15 against 1.26 J/m²). The work functions of 41 faces, nearly all of elements, were 0.31 eV off, and 0.11 eV too low on average. Works between other compounds, and the distance, are unchecked. About a fifth of the library was added after this comparison: most of its magnets, ordered alloys and semimetals, every crystal of over 24 atoms, and those with Pr, Nd or a noble gas.", "properties": {"work of separation": {"bar": "missed, with an error in a change of 1.18 J/m², against a bar of 0.45 and 1.44 for predicting no change", "least_change_taken_as_resolved": "1.45 J/m²"}, "contact potential": {"bar": "missed, with an error in a change of 0.41 eV, against a bar of 0.30 and 0.82 for predicting no change", "least_change_taken_as_resolved": "0.45 eV"}}}, "warnings": ["Nothing tests how far the two crystals would react in time, or whether this interface could be grown. Other faces, endings or oxygen contents can give very different values."], "substrate": {"formula": "Pd3Sn", "space_group": "Pm-3m", "lattice_lengths_A": [3.993, 3.993, 3.993], "face": "(100)", "cells_in_the_ending": 1, "outer_planes_before_relaxing": "Pd₂, PdSn at 2.0 Å", "on_the_relaxed_bare_face": "each element's outermost atom lies at a depth of 0.0 Å for Pd and 1.8 Å for Sn", "bare_work_function_eV": 5.0}, "film": {"formula": "MoSi2", "space_group": "I4/mmm", "lattice_lengths_A": [3.198, 3.198, 7.817], "face": "(001)", "cells_in_the_ending": 1, "outer_planes_before_relaxing": "Si, Mo at 1.3 Å, Si at 2.6 Å", "on_the_relaxed_bare_face": "each element's outermost atom lies at a depth of 0.0 Å for Si and 1.2 Å for Mo", "note": "The lattice lengths are the unstrained crystal's, and the bare levels the strained film's.", "bare_work_function_eV": 4.62}, "fit": "8 cells of MoSi₂(001) on 5 of Pd₃Sn(100), with [1-10] along [012], in 79.7 Å² and 132 atoms; the film is strained by −1.3% and −1.3% in the plane and +0.7% along its normal", "values": {"work_of_separation_J_per_m2": 4.31, "shortest_distance_across_A": 2.25, "contact_potential_eV": -0.37}, "standard_errors": {}, "definitions": {"work_of_separation_J_per_m2": "The energy to part the interface into two relaxed slabs, with the film still strained.", "shortest_distance_across_A": "The shortest distance between an atom of the substrate and one of the film.", "contact_potential_eV": "The film's work function less the substrate's, on the bare faces that join."}, "search": ["the learned potential PET-MAD, with D3's dispersion, relaxed 32 placings of 2 pairs of endings, and has a work of separation of 4.51 J/m² for this one", "Pd₃Sn ends, before relaxing and in one cell of its face, in Pd₂, PdSn at 2.0 Å", "MoSi₂ ends, before relaxing and in one cell of its face, in Si, Mo at 1.3 Å, Si at 2.6 Å"], "other_endings": [], "bonding": "shortest distance across 2.25 Å (Si–Pd, the film's atom first); contacts within 1.17 times their covalent radii and 0.7 Å of both atoms' shortest: Si–Pd 30.1 per nm² at 2.25–2.61 Å, Mo–Pd 5.0 per nm² at 2.94–3.05 Å", "structure": {"cell_A": [[3.993, 7.986, 0.0], [-7.986, 3.993, 0.0], [0.0, 0.0, 35.84]], "symbols": "Pd Sn Pd Pd Pd Sn Pd Pd Pd Sn Pd Pd Pd Sn Pd Pd Pd Sn Pd Pd Pd Sn Pd Pd Pd Sn Pd Pd Pd Sn Pd Pd Pd Sn Pd Pd Pd Sn Pd Pd Pd Sn Pd Pd Pd Sn Pd Pd Pd Sn Pd Pd Pd Sn Pd Pd Pd Sn Pd Pd Si Mo Si Si Mo Si Si Mo Si Si Mo Si Si Mo Si Si Mo Si Si Mo Si Si Mo Si Si Mo Si Si Mo Si Si Mo Si Si Mo Si Si Mo Si Si Mo Si Si Mo Si Si Mo Si Si Mo Si Si Mo Si Si Mo Si Si Mo Si Si Mo Si Si Mo Si Si Mo Si Si Mo Si", "substrate_atoms": 60, "positions_from_the_learned_potential_A": [[-2.0, 5.99, 6.92], [-3.99, 3.99, 6.96], [-3.99, 5.99, 8.89], [-2.0, 3.99, 8.89], [-2.0, 5.99, 10.88], [-3.99, 3.99, 10.91], [-4.0, 6.0, 12.88], [-2.0, 3.99, 12.81], [-1.97, 5.88, 14.88], [-3.96, 4.0, 14.78], [-4.59, 6.41, 17.18], [-2.01, 3.98, 17.06], [-2.0, 9.98, 6.92], [-3.99, 7.99, 6.96], [-3.99, 9.98, 8.89], [-2.0, 7.99, 8.89], [-2.0, 9.98, 10.88], [-3.99, 7.99, 10.91], [-3.99, 9.98, 12.88], [-2.01, 7.96, 12.9], [-2.05, 9.93, 14.94], [-4.04, 8.0, 14.87], [-3.99, 9.98, 17.1], [-2.27, 7.57, 16.94], [-5.99, 5.99, 6.92], [-0.0, 0.0, 6.96], [-0.0, 2.0, 8.89], [-5.99, 3.99, 8.89], [-5.99, 5.99, 10.88], [3.99, 7.99, 10.91], [0.01, 1.99, 12.88], [-5.99, 3.98, 12.88], [-5.99, 5.99, 14.88], [-7.94, 3.98, 14.87], [0.62, 1.56, 17.19], [-5.32, 3.78, 17.01], [2.0, 5.99, 6.92], [-0.0, 3.99, 6.96], [-0.0, 5.99, 8.89], [2.0, 3.99, 8.89], [1.99, 5.99, 10.88], [-0.0, 3.99, 10.91], [0.03, 6.01, 12.88], [1.99, 4.01, 12.88], [2.05, 6.03, 14.94], [-0.03, 3.99, 14.78], [0.3, 6.57, 17.1], [1.34, 4.19, 17.01], [-2.0, 2.0, 6.92], [-0.0, 7.99, 6.96], [-3.99, 2.0, 8.89], [2.0, 7.99, 8.89], [-2.0, 2.0, 10.88], [-0.0, 7.99, 10.91], [-0.03, 9.96, 12.88], [2.01, 8.01, 12.9], [-2.02, 2.1, 14.87], [0.0, 7.99, 14.82], [-0.29, 9.39, 17.11], [2.27, 8.4, 16.95], [-4.98, 7.98, 28.92], [1.01, 4.99, 27.65], [-4.98, 7.98, 26.4], [-2.99, 6.98, 25.09], [-4.98, 7.98, 23.81], [0.99, 5.0, 22.5], [-5.03, 7.97, 21.2], [0.98, 5.01, 19.94], [-4.93, 8.19, 18.66], [-6.98, 3.99, 28.92], [-0.99, 0.99, 27.65], [-6.98, 3.99, 26.4], [-4.98, 2.99, 25.09], [-6.98, 3.99, 23.81], [-0.98, 0.99, 22.5], [-6.93, 4.0, 21.2], [-0.95, 0.98, 19.93], [-7.03, 3.78, 18.66], [-3.98, 4.99, 28.92], [-5.98, 5.99, 27.65], [-3.98, 4.99, 26.4], [-1.99, 3.99, 25.09], [-3.99, 4.99, 23.81], [-5.98, 5.99, 22.5], [-4.01, 5.0, 21.19], [-5.98, 5.98, 19.91], [-3.84, 4.81, 18.64], [-0.99, 5.98, 28.92], [-2.98, 6.98, 27.65], [-0.99, 5.98, 26.4], [1.01, 4.99, 25.09], [-0.99, 5.99, 23.81], [-3.0, 6.99, 22.5], [-0.99, 6.03, 21.17], [-3.03, 7.0, 19.93], [-1.28, 5.86, 18.56], [-1.98, 8.98, 28.92], [-3.98, 9.98, 27.65], [-1.99, 8.98, 26.4], [0.01, 7.98, 25.09], [-1.99, 8.98, 23.81], [-3.99, 9.98, 22.53], [-1.96, 8.95, 21.19], [-3.98, 9.98, 20.05], [-2.13, 9.13, 18.63], [-2.98, 1.99, 28.92], [-4.98, 2.99, 27.65], [-2.98, 1.99, 26.4], [-0.99, 0.99, 25.09], [-2.99, 1.99, 23.81], [-4.97, 2.98, 22.5], [-2.98, 1.95, 21.17], [-4.96, 2.97, 19.94], [-2.7, 2.11, 18.57], [0.01, 2.99, 28.92], [-1.99, 3.99, 27.65], [0.01, 2.99, 26.4], [-5.98, 5.99, 25.09], [0.01, 2.99, 23.81], [-1.99, 3.99, 22.52], [0.04, 2.97, 21.19], [-1.99, 3.99, 20.03], [-0.14, 3.17, 18.63], [2.01, 6.98, 28.92], [0.01, 7.98, 27.65], [2.01, 6.98, 26.4], [-3.99, 9.98, 25.09], [2.0, 6.98, 23.81], [0.01, 7.98, 22.49], [1.98, 7.01, 21.19], [0.01, 7.98, 19.89], [2.15, 6.83, 18.62]], "relaxed_positions_A": [[-2.0, 5.99, 6.92], [-3.99, 3.99, 6.96], [-3.99, 5.99, 8.89], [-2.0, 3.99, 8.89], [-2.0, 5.99, 10.88], [-3.99, 3.99, 10.91], [-3.99, 6.0, 12.88], [-2.0, 3.99, 12.81], [-1.96, 5.85, 14.9], [-3.98, 4.0, 14.76], [-4.55, 6.43, 17.21], [-2.0, 3.99, 17.11], [-2.0, 9.98, 6.92], [-3.99, 7.99, 6.96], [-3.99, 9.98, 8.89], [-2.0, 7.99, 8.89], [-2.0, 9.98, 10.88], [-3.99, 7.99, 10.91], [-3.99, 9.98, 12.86], [-2.0, 7.96, 12.91], [-2.07, 9.95, 14.95], [-4.04, 7.99, 14.86], [-3.99, 9.98, 17.15], [-2.26, 7.67, 16.9], [-5.99, 5.99, 6.92], [-0.0, 0.0, 6.96], [-0.0, 2.0, 8.89], [-5.99, 3.99, 8.89], [-5.99, 5.99, 10.88], [3.99, 7.99, 10.91], [-0.0, 1.99, 12.88], [-6.0, 3.99, 12.89], [-5.99, 5.99, 14.91], [-7.94, 3.99, 14.85], [0.57, 1.55, 17.21], [-5.32, 3.81, 17.04], [2.0, 5.99, 6.92], [-0.0, 3.99, 6.96], [-0.0, 5.99, 8.89], [2.0, 3.99, 8.89], [1.99, 5.99, 10.88], [-0.0, 3.99, 10.91], [0.03, 6.0, 12.88], [2.0, 4.0, 12.89], [2.07, 6.02, 14.95], [-0.01, 3.98, 14.76], [0.24, 6.53, 17.09], [1.33, 4.17, 17.03], [-2.0, 2.0, 6.92], [-0.0, 7.99, 6.96], [-3.99, 2.0, 8.89], [2.0, 7.99, 8.89], [-2.0, 2.0, 10.88], [-0.0, 7.99, 10.91], [-0.03, 9.97, 12.88], [2.0, 8.01, 12.91], [-2.03, 2.13, 14.9], [0.0, 7.98, 14.82], [-0.23, 9.43, 17.09], [2.27, 8.3, 16.9], [-4.98, 7.98, 28.98], [1.01, 4.99, 27.72], [-4.98, 7.98, 26.46], [-2.99, 6.98, 25.15], [-4.99, 7.98, 23.87], [0.99, 5.0, 22.56], [-5.05, 7.97, 21.24], [0.97, 5.01, 19.95], [-4.93, 8.18, 18.69], [-6.98, 3.99, 28.98], [-0.99, 0.99, 27.72], [-6.98, 3.99, 26.46], [-4.99, 2.99, 25.15], [-6.98, 3.99, 23.87], [-0.99, 0.99, 22.56], [-6.92, 4.0, 21.24], [-0.95, 0.97, 19.93], [-7.04, 3.79, 18.69], [-3.98, 4.99, 28.98], [-5.98, 5.99, 27.72], [-3.99, 4.99, 26.46], [-1.99, 3.99, 25.15], [-3.99, 4.99, 23.87], [-5.98, 5.99, 22.55], [-4.02, 5.01, 21.23], [-5.99, 5.99, 19.91], [-3.84, 4.81, 18.66], [-0.99, 5.98, 28.98], [-2.99, 6.98, 27.72], [-0.99, 5.98, 26.46], [1.0, 4.99, 25.15], [-0.99, 5.99, 23.87], [-3.0, 6.99, 22.56], [-1.0, 6.03, 21.21], [-3.03, 7.0, 19.93], [-1.33, 5.88, 18.56], [-1.99, 8.98, 28.98], [-3.99, 9.98, 27.72], [-1.99, 8.98, 26.46], [0.0, 7.98, 25.15], [-1.99, 8.98, 23.87], [-3.99, 9.98, 22.59], [-1.97, 8.94, 21.23], [-3.99, 9.98, 20.08], [-2.1, 9.14, 18.64], [-2.99, 1.99, 28.98], [-4.98, 2.99, 27.72], [-2.99, 1.99, 26.46], [-0.99, 0.99, 25.15], [-2.99, 1.99, 23.87], [-4.97, 2.98, 22.56], [-2.98, 1.95, 21.21], [-4.96, 2.97, 19.95], [-2.65, 2.09, 18.56], [0.01, 2.99, 28.98], [-1.99, 3.99, 27.72], [0.01, 2.99, 26.46], [-5.99, 5.99, 25.15], [0.0, 2.99, 23.87], [-1.99, 3.99, 22.59], [0.04, 2.97, 21.23], [-1.99, 3.99, 20.07], [-0.14, 3.17, 18.66], [2.01, 6.98, 28.98], [0.01, 7.98, 27.72], [2.0, 6.98, 26.46], [-3.99, 9.98, 25.15], [2.0, 6.98, 23.87], [0.0, 7.98, 22.55], [1.98, 7.02, 21.23], [0.0, 7.98, 19.87], [2.11, 6.83, 18.64]], "largest_force_eV_per_A": 0.026}, "run_times": ["structure search with the learned potential PET-MAD and D3 (132 atoms): 195 s on 16 vCPUs (Intel Xeon).", "r²SCAN+rVV10 relaxation of a slab in our DFT code, 3 runs (60 to 132 atoms): 35 to 256 s each on 16 vCPUs (AMD EPYC).", "r²SCAN+rVV10 single point of a slab in our DFT code, 3 runs (60 to 132 atoms): 35 to 323 s each on 16 vCPUs (AMD EPYC)."]}